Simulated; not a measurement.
{"series": "Cl atoms in place of O in amorphous In–Ga–Zn oxides with In:Ga = 3:1", "what_changes": "Zn's share of the cations, and the rate of cooling where the members' names differ in it", "about": "These values are gathered from the members' own records, and the series may have further members that aren't given here. A pair of members is compared in the methods that have both. The methods disagree on it if two put it in opposite orders, each by more than any stated margin, and it's otherwise too close to tell if one is within that margin. Signs are counted likewise. A percentage is null where the mean size is within the margin. Agreement between methods doesn't show that they're right.", "quantities": [{"quantity": "the mean over sites of the barrier of the lowest hop found at charge +1 (Cl moves to another place), in eV", "methods_and_checks": ["Plane-wave PAW DFT in our DFT code, in periodic amorphous cells of about 72 metal atoms that a learned potential quenched and r²SCAN relaxed. r²SCAN found the structures, and the hybrids are single points there. DD-PBE0 has 1/ε∞ of exact exchange, and HISS is a double range-separated hybrid. Each site is an O that was chosen at random, apart from its cell's others. \"HSE06, relaxed\" is no single point, but has each structure converged again in HSE06. At each charge DFT relaxed starting structures about the site. Where a first round of those gave a form of the wanted sort, with an even number of electrons, a learned potential proposed more. The lowest form of that sort was taken, which needn't be the lowest in the cell. Where hops were searched, it then settled, step by step, into any lower minimum that it reaches with its charge kept, either over less than 0.2 eV or, if that minimum is no hop away, by a way no higher than its lowest hop. The film wasn't annealed about it. At +1 it's the ion Cl⁻ at the chosen O's site, or within 2.5 Å of it. At −1, r²SCAN searched for a form that traps two further electrons on metals, of which one lies within 4.2 Å of that site or of the ion. Where there is none, or the level (+1/−1) lies over the conduction edge, it's a shallow donor as far as this search shows, and any such trap is at most metastable. Its starts had the ion at or beside its site, so that form and level are for an ion that has had no time to diffuse away. Parting into a neutral vacancy and a distant ion is often lower, and is estimated apart, where both were calculated. That adds the vacancy's formation energy to that of the added ion that is its cell's lowest in r²SCAN, with no interaction or barrier. Charge 0 wasn't searched, since all three traps of one electron that we tested gave it to the band in a larger cell. A hop moves the defect by over 1.5 Å, or changes which anions are bonded to each other. It keeps its charge all the way, and in r²SCAN has a barrier back of at least 0.15 eV. Ways on which the charge leaves for a band weren't aimed at, and don't count. A move of under 2.5 Å counts only if the ion both loses a metal and gains one. Changing places with an O was hardly searched. A hop may only cross the void that it's in, and leaving that can take several times as much, so the lowest doesn't show how mobile it is. Its hops were aimed at places between the film's atoms. Most leave its own site vacant, though an O may move in. Those by way of a second vacancy, which may be far lower, weren't searched. A hop's barrier is r²SCAN's highest saddle over the start, with no zero-point energy or correction for images. Where it has several, those within 0.1 eV of that one were tested too, and some lower ones, as where its prefactor is large. Its rate adds the waiting time over any of them that lengthens the wait by a quarter or more in some method. An untested one may still be the slowest. A rate is along that one way, and counts no time in any minimum but the start. A hop's end may fall further. A single hop may be undone, so these aren't the activation energies of diffusion. A hop is a site's lowest of its sort in r²SCAN, even where the defect would sooner ionise. A site has no value where none of that sort was converged, and may have none where its search suggests a lower one, so those that have one needn't be typical. Nor has it one in a method in which the hop is shallow, with a filled level at its start or a counted saddle over the conduction edge or within 0.3 eV of it. Of a site's hops that end with the same sort of bonds among anions, only the lowest counts, and none does where a lower way was left unjoined. Two sites that lead to one form and hop count once. The methods share their sites, so they can agree on a difference that is only the sites' scatter. At 14 sites of seven such defects in two compositions, r²SCAN's search was repeated with about twice the starts and paths. Two, of F and Cl in an O's place, found lower starts and hadn't ended. Of the others' 14 lowest barriers, eight stayed within 0.05 eV, and six fell, by 3 to 23%, so a lower hop is often missed. Converged again in cells four times as large, in r²SCAN at the lower cutoff, 13 barriers moved by 0.06 eV (root mean square; 4% of their mean), and one of them by about 20%. Another, which moves 26 atoms, didn't converge there. At the same structures, 94 r²SCAN barriers, none of them O₂'s, differed in VASP by 0.05 eV (root mean square; 4% of their mean), and the oxide ion's by 9%. Against the RPA at the same structures, 131 barriers of F, Cl, N₂ and the oxide ion differed by 8% in r²SCAN, 4% in HSE06, 5% in DD-PBE0 and 14% in HISS (root mean squares, over their mean of 1.3 eV). These defects' prefactors weren't tested, and nor was the harmonic approximation. We know of no measured barrier or rate that is surely this defect's, so these values are unchecked."], "members": [{"member": "In:Ga:Zn = 3:1:0, cooled at 10 K/ps", "note": "Over 8 of 8 sites, with a standard error of about 0.16.", "r²SCAN": 1.29, "HSE06": 1.27, "DD-PBE0": 1.27, "HISS": 1.31}, {"member": "In:Ga:Zn = 3:1:1, cooled at 10 K/ps", "note": "Over 7 of 8 sites, with a standard error of about 0.33.", "r²SCAN": 1.8, "HSE06": 1.77, "DD-PBE0": 1.78, "HISS": 1.79, "HSE06, relaxed": 1.78}], "agreement": {"margin": 0.47, "all methods": {"on_each_member's_sign": {"agree": 2, "disagree": 0}, "on_each_pair's_order": {"agree": 1, "disagree": 0}}, "HSE06 against r²SCAN": {"on_each_member's_sign": {"agree": 2, "disagree": 0}, "on_each_pair's_order": {"agree": 1, "disagree": 0}, "mean_difference": -0.025, "mean_absolute_difference_as_percent_of_the_mean_size": 1.6, "mean_absolute_difference_in_changes_between_members_as_percent_of_their_mean_size": 2.0}, "DD-PBE0 against r²SCAN": {"on_each_member's_sign": {"agree": 2, "disagree": 0}, "on_each_pair's_order": {"agree": 1, "disagree": 0}, "mean_difference": -0.02, "mean_absolute_difference_as_percent_of_the_mean_size": 1.3, "mean_absolute_difference_in_changes_between_members_as_percent_of_their_mean_size": 0.0}, "HISS against r²SCAN": {"on_each_member's_sign": {"agree": 2, "disagree": 0}, "on_each_pair's_order": {"agree": 1, "disagree": 0}, "mean_difference": 0.005, "mean_absolute_difference_as_percent_of_the_mean_size": 1.0, "mean_absolute_difference_in_changes_between_members_as_percent_of_their_mean_size": 5.9}}}, {"quantity": "the mean over sites of log10 of the rate per second of the lowest hop found at charge +1 (Cl moves to another place), at 400 °C", "methods_and_checks": ["Plane-wave PAW DFT in our DFT code, in periodic amorphous cells of about 72 metal atoms that a learned potential quenched and r²SCAN relaxed. r²SCAN found the structures, and the hybrids are single points there. DD-PBE0 has 1/ε∞ of exact exchange, and HISS is a double range-separated hybrid. Each site is an O that was chosen at random, apart from its cell's others. \"HSE06, relaxed\" is no single point, but has each structure converged again in HSE06. At each charge DFT relaxed starting structures about the site. Where a first round of those gave a form of the wanted sort, with an even number of electrons, a learned potential proposed more. The lowest form of that sort was taken, which needn't be the lowest in the cell. Where hops were searched, it then settled, step by step, into any lower minimum that it reaches with its charge kept, either over less than 0.2 eV or, if that minimum is no hop away, by a way no higher than its lowest hop. The film wasn't annealed about it. At +1 it's the ion Cl⁻ at the chosen O's site, or within 2.5 Å of it. At −1, r²SCAN searched for a form that traps two further electrons on metals, of which one lies within 4.2 Å of that site or of the ion. Where there is none, or the level (+1/−1) lies over the conduction edge, it's a shallow donor as far as this search shows, and any such trap is at most metastable. Its starts had the ion at or beside its site, so that form and level are for an ion that has had no time to diffuse away. Parting into a neutral vacancy and a distant ion is often lower, and is estimated apart, where both were calculated. That adds the vacancy's formation energy to that of the added ion that is its cell's lowest in r²SCAN, with no interaction or barrier. Charge 0 wasn't searched, since all three traps of one electron that we tested gave it to the band in a larger cell. A hop moves the defect by over 1.5 Å, or changes which anions are bonded to each other. It keeps its charge all the way, and in r²SCAN has a barrier back of at least 0.15 eV. Ways on which the charge leaves for a band weren't aimed at, and don't count. A move of under 2.5 Å counts only if the ion both loses a metal and gains one. Changing places with an O was hardly searched. A hop may only cross the void that it's in, and leaving that can take several times as much, so the lowest doesn't show how mobile it is. Its hops were aimed at places between the film's atoms. Most leave its own site vacant, though an O may move in. Those by way of a second vacancy, which may be far lower, weren't searched. A hop's barrier is r²SCAN's highest saddle over the start, with no zero-point energy or correction for images. Where it has several, those within 0.1 eV of that one were tested too, and some lower ones, as where its prefactor is large. Its rate adds the waiting time over any of them that lengthens the wait by a quarter or more in some method. An untested one may still be the slowest. A rate is along that one way, and counts no time in any minimum but the start. A hop's end may fall further. A single hop may be undone, so these aren't the activation energies of diffusion. A hop is a site's lowest of its sort in r²SCAN, even where the defect would sooner ionise. A site has no value where none of that sort was converged, and may have none where its search suggests a lower one, so those that have one needn't be typical. Nor has it one in a method in which the hop is shallow, with a filled level at its start or a counted saddle over the conduction edge or within 0.3 eV of it. Of a site's hops that end with the same sort of bonds among anions, only the lowest counts, and none does where a lower way was left unjoined. Rates are from harmonic transition-state theory with quantum modes and no thermal expansion, times Skodje and Truhlar's tunnelling factor for a parabolic barrier. A prefactor is one saddle's rate divided by exp(−barrier/kT), so it includes the zero-point energy, which the barrier leaves out. Every method's rate has r²SCAN's prefactor, in which any other mode within 15 cm⁻¹ of zero counts as 15. Two sites that lead to one form and hop count once. The methods share their sites, so they can agree on a difference that is only the sites' scatter. At 14 sites of seven such defects in two compositions, r²SCAN's search was repeated with about twice the starts and paths. Two, of F and Cl in an O's place, found lower starts and hadn't ended. Of the others' 14 lowest barriers, eight stayed within 0.05 eV, and six fell, by 3 to 23%, so a lower hop is often missed. Converged again in cells four times as large, in r²SCAN at the lower cutoff, 13 barriers moved by 0.06 eV (root mean square; 4% of their mean), and one of them by about 20%. Another, which moves 26 atoms, didn't converge there. At the same structures, 94 r²SCAN barriers, none of them O₂'s, differed in VASP by 0.05 eV (root mean square; 4% of their mean), and the oxide ion's by 9%. Against the RPA at the same structures, 131 barriers of F, Cl, N₂ and the oxide ion differed by 8% in r²SCAN, 4% in HSE06, 5% in DD-PBE0 and 14% in HISS (root mean squares, over their mean of 1.3 eV). These defects' prefactors weren't tested, and nor was the harmonic approximation. We know of no measured barrier or rate that is surely this defect's, so these values are unchecked."], "members": [{"member": "In:Ga:Zn = 3:1:0, cooled at 10 K/ps", "note": "Over 8 of 8 sites, with a standard error of about 1.14.", "r²SCAN": 3.0, "HSE06": 3.1, "DD-PBE0": 3.0, "HISS": 2.6}, {"member": "In:Ga:Zn = 3:1:1, cooled at 10 K/ps", "note": "Over 7 of 8 sites, with a standard error of about 2.52.", "r²SCAN": -0.6, "HSE06": -0.3, "DD-PBE0": -0.3, "HISS": -0.4, "HSE06, relaxed": -0.3}], "agreement": {"margin": 3.57, "all methods": {"on_each_member's_sign": {"agree": 0, "disagree": 0, "too_close_to_tell": 2}, "on_each_pair's_order": {"agree": 0, "disagree": 0, "too_close_to_tell": 1}}, "HSE06 against r²SCAN": {"on_each_member's_sign": {"agree": 0, "disagree": 0, "too_close_to_tell": 2}, "on_each_pair's_order": {"agree": 0, "disagree": 0, "too_close_to_tell": 1}, "mean_difference": 0.2, "mean_absolute_difference_as_percent_of_the_mean_size": null, "mean_absolute_difference_in_changes_between_members_as_percent_of_their_mean_size": 5.6}, "DD-PBE0 against r²SCAN": {"on_each_member's_sign": {"agree": 0, "disagree": 0, "too_close_to_tell": 2}, "on_each_pair's_order": {"agree": 0, "disagree": 0, "too_close_to_tell": 1}, "mean_difference": 0.15, "mean_absolute_difference_as_percent_of_the_mean_size": null, "mean_absolute_difference_in_changes_between_members_as_percent_of_their_mean_size": 8.3}, "HISS against r²SCAN": {"on_each_member's_sign": {"agree": 0, "disagree": 0, "too_close_to_tell": 2}, "on_each_pair's_order": {"agree": 0, "disagree": 0, "too_close_to_tell": 1}, "mean_difference": -0.1, "mean_absolute_difference_as_percent_of_the_mean_size": null, "mean_absolute_difference_in_changes_between_members_as_percent_of_their_mean_size": 16.7}}}, {"quantity": "the mean over sites of the level (+1/−1) from the conduction edge, in eV", "methods_and_checks": ["Plane-wave PAW DFT in our DFT code, in periodic amorphous cells of about 72 metal atoms that a learned potential quenched and r²SCAN relaxed. r²SCAN found the structures, and the hybrids are single points there. DD-PBE0 has 1/ε∞ of exact exchange, and HISS is a double range-separated hybrid. Each site is an O that was chosen at random, apart from its cell's others. \"HSE06, relaxed\" is no single point, but has each structure converged again in HSE06. At each charge DFT relaxed starting structures about the site. Where a first round of those gave a form of the wanted sort, with an even number of electrons, a learned potential proposed more. The lowest form of that sort was taken, which needn't be the lowest in the cell. Where hops were searched, it then settled, step by step, into any lower minimum that it reaches with its charge kept, either over less than 0.2 eV or, if that minimum is no hop away, by a way no higher than its lowest hop. The film wasn't annealed about it. At +1 it's the ion Cl⁻ at the chosen O's site, or within 2.5 Å of it. At −1, r²SCAN searched for a form that traps two further electrons on metals, of which one lies within 4.2 Å of that site or of the ion. Where there is none, or the level (+1/−1) lies over the conduction edge, it's a shallow donor as far as this search shows, and any such trap is at most metastable. Its starts had the ion at or beside its site, so that form and level are for an ion that has had no time to diffuse away. Parting into a neutral vacancy and a distant ion is often lower, and is estimated apart, where both were calculated. That adds the vacancy's formation energy to that of the added ion that is its cell's lowest in r²SCAN, with no interaction or barrier. Charge 0 wasn't searched, since all three traps of one electron that we tested gave it to the band in a larger cell. A formation energy has the Fermi level at the same method's conduction edge, counts Cl from ½Cl₂ and O from ½O₂ at rest, and has Kumagai and Oba's correction for a charge's images. A level (q/q′) is the Fermi level at which those charges' lowest forms tie. Unless they say otherwise, levels are counted from the same method's conduction edge in the perfect cell, with its atoms at rest, so a positive one is in the band. The valence edge is that cell's highest filled level, and a level under it means that the holes would rather be in the band. Two charges' forms may lie at different places, and what is calculated from both then includes the energy of that move. A site that has no such form, as one that traps nothing, has no value. Two sites that lead to one form count once. The methods share their sites, so they can agree on a difference that is only the sites' scatter. At 30 sites of ten such defects in three compositions, r²SCAN's search was repeated with up to twice the starts and other random shakes. Of their 55 forms, 51 kept their energy within 0.05 eV. The other four differed by 0.3 to 0.5 eV (20 to 35% of r²SCAN's mean gap), two each way, so a search can miss a lower form. The two that fell were among the five traps beside F or Cl, so the level (+1/−1) may well be too high, there by 0.15 eV. In cells four times as large, relaxed again in r²SCAN at the lower cutoff and with no new search, 55 formation energies moved by 0.13 eV, and 39 levels by 0.12 (root mean squares; both about 9% of that gap). Those of charged added O, of two holes and of two trapped electrons moved by up to 0.5. At the same structures, 16 r²SCAN levels differed in VASP by 0.04 eV, and 47 formation energies by 0.08 (root mean squares; 3 and 6% of that gap). At 15 sites this defect's formation energy at +1 was higher there, by 0.13 eV (9%) on average, for a reason that we haven't traced. From each method's conduction edge, 27 two-electron levels of added O, and of N, F or Cl in an O's place, lay on average 0.60 eV higher in r²SCAN than in the RPA with G₀W₀'s edge, and 0.42 higher in HSE06 (20 and 14% of G₀W₀'s gap). DD-PBE0's and HISS's differed from the RPA's by 2 and 4% of it (root mean squares). No energy or level of this defect in an amorphous film was compared with a measurement, so those and their trends with composition are unchecked. In crystals, the enthalpies of making ZnCl₂, GaCl₃ and InCl₃ from their metals' oxides and Cl₂, with O₂ given off, were compared with measured ones, at 298 K and with r²SCAN's harmonic modes. HSE06's were 0.06 eV off for each Cl (a root mean square; 25% of these small enthalpies), within our bar of 0.2 eV, r²SCAN's 28%, DD-PBE0's 24% and HISS's 9%. HSE06's changes between metals were off by 12% of the measured changes, within our bar of 50%. None has dispersion, which would lower these open crystals, so errors may cancel there. HSE06's gap of amorphous InGaZnO₄ is 21% under measured ones, and DD-PBE0's and HISS's are 8 to 9% over."], "members": [{"member": "In:Ga:Zn = 3:1:0, cooled at 10 K/ps", "note": "Over 6 of 8 sites, with a standard error of about 0.19. It leaves out the 2 at which r²SCAN found no trap. At 5 of the 6 the trap is shallow in r²SCAN, and a larger cell may not hold it. Hops were searched at 8 sites, which lets a form settle lower.", "r²SCAN": 1.02, "HSE06": 0.9, "DD-PBE0": 0.58, "HISS": 0.63, "HSE06, relaxed": 0.87}, {"member": "In:Ga:Zn = 3:1:1, cooled at 10 K/ps", "note": "Over 5 of 8 sites, with a standard error of about 0.17. It leaves out the 3 at which r²SCAN found no trap. At 4 of the 5 the trap is shallow in r²SCAN, and a larger cell may not hold it. Hops were searched at 8 sites, which lets a form settle lower.", "r²SCAN": 1.24, "HSE06": 1.13, "DD-PBE0": 0.81, "HISS": 0.95, "HSE06, relaxed": 1.09}], "agreement": {"margin": 0.27, "all methods": {"on_each_member's_sign": {"agree": 2, "disagree": 0}, "on_each_pair's_order": {"agree": 0, "disagree": 0, "too_close_to_tell": 1}}, "HSE06 against r²SCAN": {"on_each_member's_sign": {"agree": 2, "disagree": 0}, "on_each_pair's_order": {"agree": 0, "disagree": 0, "too_close_to_tell": 1}, "mean_difference": -0.115, "mean_absolute_difference_as_percent_of_the_mean_size": 10.2, "mean_absolute_difference_in_changes_between_members_as_percent_of_their_mean_size": null}, "DD-PBE0 against r²SCAN": {"on_each_member's_sign": {"agree": 2, "disagree": 0}, "on_each_pair's_order": {"agree": 0, "disagree": 0, "too_close_to_tell": 1}, "mean_difference": -0.435, "mean_absolute_difference_as_percent_of_the_mean_size": 38.5, "mean_absolute_difference_in_changes_between_members_as_percent_of_their_mean_size": null}, "HISS against r²SCAN": {"on_each_member's_sign": {"agree": 2, "disagree": 0}, "on_each_pair's_order": {"agree": 0, "disagree": 0, "too_close_to_tell": 1}, "mean_difference": -0.34, "mean_absolute_difference_as_percent_of_the_mean_size": 30.1, "mean_absolute_difference_in_changes_between_members_as_percent_of_their_mean_size": null}, "HSE06, relaxed against r²SCAN": {"on_each_member's_sign": {"agree": 2, "disagree": 0}, "on_each_pair's_order": {"agree": 0, "disagree": 0, "too_close_to_tell": 1}, "mean_difference": -0.15, "mean_absolute_difference_as_percent_of_the_mean_size": 13.3, "mean_absolute_difference_in_changes_between_members_as_percent_of_their_mean_size": null}}}, {"quantity": "the mean over sites of the formation energy at charge +1, in eV", "methods_and_checks": ["Plane-wave PAW DFT in our DFT code, in periodic amorphous cells of about 72 metal atoms that a learned potential quenched and r²SCAN relaxed. r²SCAN found the structures, and the hybrids are single points there. DD-PBE0 has 1/ε∞ of exact exchange, and HISS is a double range-separated hybrid. Each site is an O that was chosen at random, apart from its cell's others. \"HSE06, relaxed\" is no single point, but has each structure converged again in HSE06. At each charge DFT relaxed starting structures about the site. Where a first round of those gave a form of the wanted sort, with an even number of electrons, a learned potential proposed more. The lowest form of that sort was taken, which needn't be the lowest in the cell. Where hops were searched, it then settled, step by step, into any lower minimum that it reaches with its charge kept, either over less than 0.2 eV or, if that minimum is no hop away, by a way no higher than its lowest hop. The film wasn't annealed about it. At +1 it's the ion Cl⁻ at the chosen O's site, or within 2.5 Å of it. At −1, r²SCAN searched for a form that traps two further electrons on metals, of which one lies within 4.2 Å of that site or of the ion. Where there is none, or the level (+1/−1) lies over the conduction edge, it's a shallow donor as far as this search shows, and any such trap is at most metastable. Its starts had the ion at or beside its site, so that form and level are for an ion that has had no time to diffuse away. Parting into a neutral vacancy and a distant ion is often lower, and is estimated apart, where both were calculated. That adds the vacancy's formation energy to that of the added ion that is its cell's lowest in r²SCAN, with no interaction or barrier. Charge 0 wasn't searched, since all three traps of one electron that we tested gave it to the band in a larger cell. A formation energy has the Fermi level at the same method's conduction edge, counts Cl from ½Cl₂ and O from ½O₂ at rest, and has Kumagai and Oba's correction for a charge's images. A level (q/q′) is the Fermi level at which those charges' lowest forms tie. Unless they say otherwise, levels are counted from the same method's conduction edge in the perfect cell, with its atoms at rest, so a positive one is in the band. The valence edge is that cell's highest filled level, and a level under it means that the holes would rather be in the band. Two charges' forms may lie at different places, and what is calculated from both then includes the energy of that move. A site that has no such form, as one that traps nothing, has no value. Two sites that lead to one form count once. The methods share their sites, so they can agree on a difference that is only the sites' scatter. At 30 sites of ten such defects in three compositions, r²SCAN's search was repeated with up to twice the starts and other random shakes. Of their 55 forms, 51 kept their energy within 0.05 eV. The other four differed by 0.3 to 0.5 eV (20 to 35% of r²SCAN's mean gap), two each way, so a search can miss a lower form. The two that fell were among the five traps beside F or Cl, so the level (+1/−1) may well be too high, there by 0.15 eV. In cells four times as large, relaxed again in r²SCAN at the lower cutoff and with no new search, 55 formation energies moved by 0.13 eV, and 39 levels by 0.12 (root mean squares; both about 9% of that gap). Those of charged added O, of two holes and of two trapped electrons moved by up to 0.5. At the same structures, 16 r²SCAN levels differed in VASP by 0.04 eV, and 47 formation energies by 0.08 (root mean squares; 3 and 6% of that gap). At 15 sites this defect's formation energy at +1 was higher there, by 0.13 eV (9%) on average, for a reason that we haven't traced. From each method's conduction edge, 27 two-electron levels of added O, and of N, F or Cl in an O's place, lay on average 0.60 eV higher in r²SCAN than in the RPA with G₀W₀'s edge, and 0.42 higher in HSE06 (20 and 14% of G₀W₀'s gap). DD-PBE0's and HISS's differed from the RPA's by 2 and 4% of it (root mean squares). No energy or level of this defect in an amorphous film was compared with a measurement, so those and their trends with composition are unchecked. In crystals, the enthalpies of making ZnCl₂, GaCl₃ and InCl₃ from their metals' oxides and Cl₂, with O₂ given off, were compared with measured ones, at 298 K and with r²SCAN's harmonic modes. HSE06's were 0.06 eV off for each Cl (a root mean square; 25% of these small enthalpies), within our bar of 0.2 eV, r²SCAN's 28%, DD-PBE0's 24% and HISS's 9%. HSE06's changes between metals were off by 12% of the measured changes, within our bar of 50%. None has dispersion, which would lower these open crystals, so errors may cancel there. HSE06's gap of amorphous InGaZnO₄ is 21% under measured ones, and DD-PBE0's and HISS's are 8 to 9% over."], "members": [{"member": "In:Ga:Zn = 3:1:0, cooled at 10 K/ps", "note": "Over 7 of 8 sites, with a standard error of about 0.11. At 2 of the 8 sites r²SCAN found no trap for further electrons at the defect. Hops were searched at 8 sites, which lets a form settle lower.", "r²SCAN": 1.69, "HSE06": 1.89, "DD-PBE0": 2.21, "HISS": 2.3, "HSE06, relaxed": 1.92}, {"member": "In:Ga:Zn = 3:1:1, cooled at 10 K/ps", "note": "Over 8 of 8 sites, with a standard error of about 0.25. At 3 of the 8 sites r²SCAN found no trap for further electrons at the defect. Hops were searched at 8 sites, which lets a form settle lower.", "r²SCAN": 1.06, "HSE06": 1.27, "DD-PBE0": 1.6, "HISS": 1.65, "HSE06, relaxed": 1.31}], "agreement": {"margin": 0.36, "all methods": {"on_each_member's_sign": {"agree": 2, "disagree": 0}, "on_each_pair's_order": {"agree": 1, "disagree": 0}}, "HSE06 against r²SCAN": {"on_each_member's_sign": {"agree": 2, "disagree": 0}, "on_each_pair's_order": {"agree": 1, "disagree": 0}, "mean_difference": 0.205, "mean_absolute_difference_as_percent_of_the_mean_size": 14.9, "mean_absolute_difference_in_changes_between_members_as_percent_of_their_mean_size": 1.6}, "DD-PBE0 against r²SCAN": {"on_each_member's_sign": {"agree": 2, "disagree": 0}, "on_each_pair's_order": {"agree": 1, "disagree": 0}, "mean_difference": 0.53, "mean_absolute_difference_as_percent_of_the_mean_size": 38.5, "mean_absolute_difference_in_changes_between_members_as_percent_of_their_mean_size": 3.2}, "HISS against r²SCAN": {"on_each_member's_sign": {"agree": 2, "disagree": 0}, "on_each_pair's_order": {"agree": 1, "disagree": 0}, "mean_difference": 0.6, "mean_absolute_difference_as_percent_of_the_mean_size": 43.6, "mean_absolute_difference_in_changes_between_members_as_percent_of_their_mean_size": 3.2}, "HSE06, relaxed against r²SCAN": {"on_each_member's_sign": {"agree": 2, "disagree": 0}, "on_each_pair's_order": {"agree": 1, "disagree": 0}, "mean_difference": 0.24, "mean_absolute_difference_as_percent_of_the_mean_size": 17.5, "mean_absolute_difference_in_changes_between_members_as_percent_of_their_mean_size": 3.2}}}, {"quantity": "the mean over sites of the formation energy at charge −1, in eV", "methods_and_checks": ["Plane-wave PAW DFT in our DFT code, in periodic amorphous cells of about 72 metal atoms that a learned potential quenched and r²SCAN relaxed. r²SCAN found the structures, and the hybrids are single points there. DD-PBE0 has 1/ε∞ of exact exchange, and HISS is a double range-separated hybrid. Each site is an O that was chosen at random, apart from its cell's others. \"HSE06, relaxed\" is no single point, but has each structure converged again in HSE06. At each charge DFT relaxed starting structures about the site. Where a first round of those gave a form of the wanted sort, with an even number of electrons, a learned potential proposed more. The lowest form of that sort was taken, which needn't be the lowest in the cell. Where hops were searched, it then settled, step by step, into any lower minimum that it reaches with its charge kept, either over less than 0.2 eV or, if that minimum is no hop away, by a way no higher than its lowest hop. The film wasn't annealed about it. At +1 it's the ion Cl⁻ at the chosen O's site, or within 2.5 Å of it. At −1, r²SCAN searched for a form that traps two further electrons on metals, of which one lies within 4.2 Å of that site or of the ion. Where there is none, or the level (+1/−1) lies over the conduction edge, it's a shallow donor as far as this search shows, and any such trap is at most metastable. Its starts had the ion at or beside its site, so that form and level are for an ion that has had no time to diffuse away. Parting into a neutral vacancy and a distant ion is often lower, and is estimated apart, where both were calculated. That adds the vacancy's formation energy to that of the added ion that is its cell's lowest in r²SCAN, with no interaction or barrier. Charge 0 wasn't searched, since all three traps of one electron that we tested gave it to the band in a larger cell. A formation energy has the Fermi level at the same method's conduction edge, counts Cl from ½Cl₂ and O from ½O₂ at rest, and has Kumagai and Oba's correction for a charge's images. A level (q/q′) is the Fermi level at which those charges' lowest forms tie. Unless they say otherwise, levels are counted from the same method's conduction edge in the perfect cell, with its atoms at rest, so a positive one is in the band. The valence edge is that cell's highest filled level, and a level under it means that the holes would rather be in the band. Two charges' forms may lie at different places, and what is calculated from both then includes the energy of that move. A site that has no such form, as one that traps nothing, has no value. Two sites that lead to one form count once. The methods share their sites, so they can agree on a difference that is only the sites' scatter. At 30 sites of ten such defects in three compositions, r²SCAN's search was repeated with up to twice the starts and other random shakes. Of their 55 forms, 51 kept their energy within 0.05 eV. The other four differed by 0.3 to 0.5 eV (20 to 35% of r²SCAN's mean gap), two each way, so a search can miss a lower form. The two that fell were among the five traps beside F or Cl, so the level (+1/−1) may well be too high, there by 0.15 eV. In cells four times as large, relaxed again in r²SCAN at the lower cutoff and with no new search, 55 formation energies moved by 0.13 eV, and 39 levels by 0.12 (root mean squares; both about 9% of that gap). Those of charged added O, of two holes and of two trapped electrons moved by up to 0.5. At the same structures, 16 r²SCAN levels differed in VASP by 0.04 eV, and 47 formation energies by 0.08 (root mean squares; 3 and 6% of that gap). At 15 sites this defect's formation energy at +1 was higher there, by 0.13 eV (9%) on average, for a reason that we haven't traced. From each method's conduction edge, 27 two-electron levels of added O, and of N, F or Cl in an O's place, lay on average 0.60 eV higher in r²SCAN than in the RPA with G₀W₀'s edge, and 0.42 higher in HSE06 (20 and 14% of G₀W₀'s gap). DD-PBE0's and HISS's differed from the RPA's by 2 and 4% of it (root mean squares). No energy or level of this defect in an amorphous film was compared with a measurement, so those and their trends with composition are unchecked. In crystals, the enthalpies of making ZnCl₂, GaCl₃ and InCl₃ from their metals' oxides and Cl₂, with O₂ given off, were compared with measured ones, at 298 K and with r²SCAN's harmonic modes. HSE06's were 0.06 eV off for each Cl (a root mean square; 25% of these small enthalpies), within our bar of 0.2 eV, r²SCAN's 28%, DD-PBE0's 24% and HISS's 9%. HSE06's changes between metals were off by 12% of the measured changes, within our bar of 50%. None has dispersion, which would lower these open crystals, so errors may cancel there. HSE06's gap of amorphous InGaZnO₄ is 21% under measured ones, and DD-PBE0's and HISS's are 8 to 9% over."], "members": [{"member": "In:Ga:Zn = 3:1:0, cooled at 10 K/ps", "note": "Over 6 of 8 sites, with a standard error of about 0.36. Those that have it needn't be typical. At 2 of the 8 sites r²SCAN found no trap for further electrons at the defect. At 5 of the 6 the trap is shallow in r²SCAN, and a larger cell may not hold it. Hops were searched at 8 sites, which lets a form settle lower.", "r²SCAN": 3.83, "HSE06": 3.79, "DD-PBE0": 3.46, "HISS": 3.65, "HSE06, relaxed": 3.73}, {"member": "In:Ga:Zn = 3:1:1, cooled at 10 K/ps", "note": "Over 5 of 8 sites, with a standard error of about 0.38. Those that have it needn't be typical. At 3 of the 8 sites r²SCAN found no trap for further electrons at the defect. At 4 of the 5 the trap is shallow in r²SCAN, and a larger cell may not hold it. Hops were searched at 8 sites, which lets a form settle lower.", "r²SCAN": 3.34, "HSE06": 3.3, "DD-PBE0": 2.97, "HISS": 3.22, "HSE06, relaxed": 3.25}], "agreement": {"margin": 0.54, "all methods": {"on_each_member's_sign": {"agree": 2, "disagree": 0}, "on_each_pair's_order": {"agree": 0, "disagree": 0, "too_close_to_tell": 1}}, "HSE06 against r²SCAN": {"on_each_member's_sign": {"agree": 2, "disagree": 0}, "on_each_pair's_order": {"agree": 0, "disagree": 0, "too_close_to_tell": 1}, "mean_difference": -0.04, "mean_absolute_difference_as_percent_of_the_mean_size": 1.1, "mean_absolute_difference_in_changes_between_members_as_percent_of_their_mean_size": null}, "DD-PBE0 against r²SCAN": {"on_each_member's_sign": {"agree": 2, "disagree": 0}, "on_each_pair's_order": {"agree": 0, "disagree": 0, "too_close_to_tell": 1}, "mean_difference": -0.37, "mean_absolute_difference_as_percent_of_the_mean_size": 10.3, "mean_absolute_difference_in_changes_between_members_as_percent_of_their_mean_size": null}, "HISS against r²SCAN": {"on_each_member's_sign": {"agree": 2, "disagree": 0}, "on_each_pair's_order": {"agree": 0, "disagree": 0, "too_close_to_tell": 1}, "mean_difference": -0.15, "mean_absolute_difference_as_percent_of_the_mean_size": 4.2, "mean_absolute_difference_in_changes_between_members_as_percent_of_their_mean_size": null}, "HSE06, relaxed against r²SCAN": {"on_each_member's_sign": {"agree": 2, "disagree": 0}, "on_each_pair's_order": {"agree": 0, "disagree": 0, "too_close_to_tell": 1}, "mean_difference": -0.095, "mean_absolute_difference_as_percent_of_the_mean_size": 2.6, "mean_absolute_difference_in_changes_between_members_as_percent_of_their_mean_size": null}}}, {"quantity": "the mean over sites of the Fermi level at which the ion at charge +1 would take two electrons and part into a neutral vacancy and a distant ion, from the conduction edge, in eV", "methods_and_checks": ["Plane-wave PAW DFT in our DFT code, in periodic amorphous cells of about 72 metal atoms that a learned potential quenched and r²SCAN relaxed. r²SCAN found the structures, and the hybrids are single points there. DD-PBE0 has 1/ε∞ of exact exchange, and HISS is a double range-separated hybrid. Each site is an O that was chosen at random, apart from its cell's others. \"HSE06, relaxed\" is no single point, but has each structure converged again in HSE06. At each charge DFT relaxed starting structures about the site. Where a first round of those gave a form of the wanted sort, with an even number of electrons, a learned potential proposed more. The lowest form of that sort was taken, which needn't be the lowest in the cell. Where hops were searched, it then settled, step by step, into any lower minimum that it reaches with its charge kept, either over less than 0.2 eV or, if that minimum is no hop away, by a way no higher than its lowest hop. The film wasn't annealed about it. At +1 it's the ion Cl⁻ at the chosen O's site, or within 2.5 Å of it. At −1, r²SCAN searched for a form that traps two further electrons on metals, of which one lies within 4.2 Å of that site or of the ion. Where there is none, or the level (+1/−1) lies over the conduction edge, it's a shallow donor as far as this search shows, and any such trap is at most metastable. Its starts had the ion at or beside its site, so that form and level are for an ion that has had no time to diffuse away. Parting into a neutral vacancy and a distant ion is often lower, and is estimated apart, where both were calculated. That adds the vacancy's formation energy to that of the added ion that is its cell's lowest in r²SCAN, with no interaction or barrier. Charge 0 wasn't searched, since all three traps of one electron that we tested gave it to the band in a larger cell. A formation energy has the Fermi level at the same method's conduction edge, counts Cl from ½Cl₂ and O from ½O₂ at rest, and has Kumagai and Oba's correction for a charge's images. A level (q/q′) is the Fermi level at which those charges' lowest forms tie. Unless they say otherwise, levels are counted from the same method's conduction edge in the perfect cell, with its atoms at rest, so a positive one is in the band. The valence edge is that cell's highest filled level, and a level under it means that the holes would rather be in the band. Two charges' forms may lie at different places, and what is calculated from both then includes the energy of that move. A site that has no such form, as one that traps nothing, has no value. Two sites that lead to one form count once. The methods share their sites, so they can agree on a difference that is only the sites' scatter. At 30 sites of ten such defects in three compositions, r²SCAN's search was repeated with up to twice the starts and other random shakes. Of their 55 forms, 51 kept their energy within 0.05 eV. The other four differed by 0.3 to 0.5 eV (20 to 35% of r²SCAN's mean gap), two each way, so a search can miss a lower form. The two that fell were among the five traps beside F or Cl, so the level (+1/−1) may well be too high, there by 0.15 eV. In cells four times as large, relaxed again in r²SCAN at the lower cutoff and with no new search, 55 formation energies moved by 0.13 eV, and 39 levels by 0.12 (root mean squares; both about 9% of that gap). Those of charged added O, of two holes and of two trapped electrons moved by up to 0.5. At the same structures, 16 r²SCAN levels differed in VASP by 0.04 eV, and 47 formation energies by 0.08 (root mean squares; 3 and 6% of that gap). At 15 sites this defect's formation energy at +1 was higher there, by 0.13 eV (9%) on average, for a reason that we haven't traced. From each method's conduction edge, 27 two-electron levels of added O, and of N, F or Cl in an O's place, lay on average 0.60 eV higher in r²SCAN than in the RPA with G₀W₀'s edge, and 0.42 higher in HSE06 (20 and 14% of G₀W₀'s gap). DD-PBE0's and HISS's differed from the RPA's by 2 and 4% of it (root mean squares). No energy or level of this defect in an amorphous film was compared with a measurement, so those and their trends with composition are unchecked. In crystals, the enthalpies of making ZnCl₂, GaCl₃ and InCl₃ from their metals' oxides and Cl₂, with O₂ given off, were compared with measured ones, at 298 K and with r²SCAN's harmonic modes. HSE06's were 0.06 eV off for each Cl (a root mean square; 25% of these small enthalpies), within our bar of 0.2 eV, r²SCAN's 28%, DD-PBE0's 24% and HISS's 9%. HSE06's changes between metals were off by 12% of the measured changes, within our bar of 50%. None has dispersion, which would lower these open crystals, so errors may cancel there. HSE06's gap of amorphous InGaZnO₄ is 21% under measured ones, and DD-PBE0's and HISS's are 8 to 9% over."], "members": [{"member": "In:Ga:Zn = 3:1:0, cooled at 10 K/ps", "note": "Over 6 of 8 sites, with a standard error of about 0.11. Those that have it needn't be typical. At 3 of the 6 the vacancy is shallow in r²SCAN. Hops were searched at 8 sites, which lets a form settle lower.", "r²SCAN": 1.01, "HSE06": 0.91, "DD-PBE0": 0.59, "HISS": 0.66}, {"member": "In:Ga:Zn = 3:1:1, cooled at 10 K/ps", "note": "Over 8 of 8 sites, with a standard error of about 0.12. At 2 of the 8 the vacancy is shallow in r²SCAN. Hops were searched at 8 sites, which lets a form settle lower.", "r²SCAN": 0.95, "HSE06": 0.79, "DD-PBE0": 0.46, "HISS": 0.51, "HSE06, relaxed": 0.74}], "agreement": {"margin": 0.17, "all methods": {"on_each_member's_sign": {"agree": 2, "disagree": 0}, "on_each_pair's_order": {"agree": 0, "disagree": 0, "too_close_to_tell": 1}}, "HSE06 against r²SCAN": {"on_each_member's_sign": {"agree": 2, "disagree": 0}, "on_each_pair's_order": {"agree": 0, "disagree": 0, "too_close_to_tell": 1}, "mean_difference": -0.13, "mean_absolute_difference_as_percent_of_the_mean_size": 13.3, "mean_absolute_difference_in_changes_between_members_as_percent_of_their_mean_size": null}, "DD-PBE0 against r²SCAN": {"on_each_member's_sign": {"agree": 2, "disagree": 0}, "on_each_pair's_order": {"agree": 0, "disagree": 0, "too_close_to_tell": 1}, "mean_difference": -0.455, "mean_absolute_difference_as_percent_of_the_mean_size": 46.4, "mean_absolute_difference_in_changes_between_members_as_percent_of_their_mean_size": null}, "HISS against r²SCAN": {"on_each_member's_sign": {"agree": 2, "disagree": 0}, "on_each_pair's_order": {"agree": 0, "disagree": 0, "too_close_to_tell": 1}, "mean_difference": -0.395, "mean_absolute_difference_as_percent_of_the_mean_size": 40.3, "mean_absolute_difference_in_changes_between_members_as_percent_of_their_mean_size": null}}}, {"quantity": "the mean over sites of the energy of filling the same site's vacancy from ½Cl₂, from charge 0 to +1, with electrons at the conduction edge, in eV", "methods_and_checks": ["Plane-wave PAW DFT in our DFT code, in periodic amorphous cells of about 72 metal atoms that a learned potential quenched and r²SCAN relaxed. r²SCAN found the structures, and the hybrids are single points there. DD-PBE0 has 1/ε∞ of exact exchange, and HISS is a double range-separated hybrid. Each site is an O that was chosen at random, apart from its cell's others. \"HSE06, relaxed\" is no single point, but has each structure converged again in HSE06. At each charge DFT relaxed starting structures about the site. Where a first round of those gave a form of the wanted sort, with an even number of electrons, a learned potential proposed more. The lowest form of that sort was taken, which needn't be the lowest in the cell. Where hops were searched, it then settled, step by step, into any lower minimum that it reaches with its charge kept, either over less than 0.2 eV or, if that minimum is no hop away, by a way no higher than its lowest hop. The film wasn't annealed about it. At +1 it's the ion Cl⁻ at the chosen O's site, or within 2.5 Å of it. At −1, r²SCAN searched for a form that traps two further electrons on metals, of which one lies within 4.2 Å of that site or of the ion. Where there is none, or the level (+1/−1) lies over the conduction edge, it's a shallow donor as far as this search shows, and any such trap is at most metastable. Its starts had the ion at or beside its site, so that form and level are for an ion that has had no time to diffuse away. Parting into a neutral vacancy and a distant ion is often lower, and is estimated apart, where both were calculated. That adds the vacancy's formation energy to that of the added ion that is its cell's lowest in r²SCAN, with no interaction or barrier. Charge 0 wasn't searched, since all three traps of one electron that we tested gave it to the band in a larger cell. A formation energy has the Fermi level at the same method's conduction edge, counts Cl from ½Cl₂ and O from ½O₂ at rest, and has Kumagai and Oba's correction for a charge's images. A level (q/q′) is the Fermi level at which those charges' lowest forms tie. Unless they say otherwise, levels are counted from the same method's conduction edge in the perfect cell, with its atoms at rest, so a positive one is in the band. The valence edge is that cell's highest filled level, and a level under it means that the holes would rather be in the band. Two charges' forms may lie at different places, and what is calculated from both then includes the energy of that move. A site that has no such form, as one that traps nothing, has no value. Two sites that lead to one form count once. The methods share their sites, so they can agree on a difference that is only the sites' scatter. At 30 sites of ten such defects in three compositions, r²SCAN's search was repeated with up to twice the starts and other random shakes. Of their 55 forms, 51 kept their energy within 0.05 eV. The other four differed by 0.3 to 0.5 eV (20 to 35% of r²SCAN's mean gap), two each way, so a search can miss a lower form. The two that fell were among the five traps beside F or Cl, so the level (+1/−1) may well be too high, there by 0.15 eV. In cells four times as large, relaxed again in r²SCAN at the lower cutoff and with no new search, 55 formation energies moved by 0.13 eV, and 39 levels by 0.12 (root mean squares; both about 9% of that gap). Those of charged added O, of two holes and of two trapped electrons moved by up to 0.5. At the same structures, 16 r²SCAN levels differed in VASP by 0.04 eV, and 47 formation energies by 0.08 (root mean squares; 3 and 6% of that gap). At 15 sites this defect's formation energy at +1 was higher there, by 0.13 eV (9%) on average, for a reason that we haven't traced. From each method's conduction edge, 27 two-electron levels of added O, and of N, F or Cl in an O's place, lay on average 0.60 eV higher in r²SCAN than in the RPA with G₀W₀'s edge, and 0.42 higher in HSE06 (20 and 14% of G₀W₀'s gap). DD-PBE0's and HISS's differed from the RPA's by 2 and 4% of it (root mean squares). No energy or level of this defect in an amorphous film was compared with a measurement, so those and their trends with composition are unchecked. In crystals, the enthalpies of making ZnCl₂, GaCl₃ and InCl₃ from their metals' oxides and Cl₂, with O₂ given off, were compared with measured ones, at 298 K and with r²SCAN's harmonic modes. HSE06's were 0.06 eV off for each Cl (a root mean square; 25% of these small enthalpies), within our bar of 0.2 eV, r²SCAN's 28%, DD-PBE0's 24% and HISS's 9%. HSE06's changes between metals were off by 12% of the measured changes, within our bar of 50%. None has dispersion, which would lower these open crystals, so errors may cancel there. HSE06's gap of amorphous InGaZnO₄ is 21% under measured ones, and DD-PBE0's and HISS's are 8 to 9% over."], "members": [{"member": "In:Ga:Zn = 3:1:0, cooled at 10 K/ps", "note": "Over 6 of 8 sites, with a standard error of about 0.17. Those that have it needn't be typical. Hops were searched at 8 sites, which lets a form settle lower.", "r²SCAN": -2.14, "HSE06": -1.8, "DD-PBE0": -1.52, "HISS": -1.93}, {"member": "In:Ga:Zn = 3:1:1, cooled at 10 K/ps", "note": "Over 8 of 8 sites, with a standard error of about 0.20. Hops were searched at 8 sites, which lets a form settle lower.", "r²SCAN": -2.54, "HSE06": -2.08, "DD-PBE0": -1.79, "HISS": -2.11, "HSE06, relaxed": -2.03}], "agreement": {"margin": 0.28, "all methods": {"on_each_member's_sign": {"agree": 2, "disagree": 0}, "on_each_pair's_order": {"agree": 0, "disagree": 0, "too_close_to_tell": 1}}, "HSE06 against r²SCAN": {"on_each_member's_sign": {"agree": 2, "disagree": 0}, "on_each_pair's_order": {"agree": 0, "disagree": 0, "too_close_to_tell": 1}, "mean_difference": 0.4, "mean_absolute_difference_as_percent_of_the_mean_size": 17.1, "mean_absolute_difference_in_changes_between_members_as_percent_of_their_mean_size": 30.0}, "DD-PBE0 against r²SCAN": {"on_each_member's_sign": {"agree": 2, "disagree": 0}, "on_each_pair's_order": {"agree": 0, "disagree": 0, "too_close_to_tell": 1}, "mean_difference": 0.685, "mean_absolute_difference_as_percent_of_the_mean_size": 29.3, "mean_absolute_difference_in_changes_between_members_as_percent_of_their_mean_size": 32.5}, "HISS against r²SCAN": {"on_each_member's_sign": {"agree": 2, "disagree": 0}, "on_each_pair's_order": {"agree": 0, "disagree": 0, "too_close_to_tell": 1}, "mean_difference": 0.32, "mean_absolute_difference_as_percent_of_the_mean_size": 13.7, "mean_absolute_difference_in_changes_between_members_as_percent_of_their_mean_size": 55.0}}}, {"quantity": "the mean over sites of the energy of filling the same site's vacancy from ½Cl₂, from charge +2 to +1, with electrons at the conduction edge, in eV", "methods_and_checks": ["Plane-wave PAW DFT in our DFT code, in periodic amorphous cells of about 72 metal atoms that a learned potential quenched and r²SCAN relaxed. r²SCAN found the structures, and the hybrids are single points there. DD-PBE0 has 1/ε∞ of exact exchange, and HISS is a double range-separated hybrid. Each site is an O that was chosen at random, apart from its cell's others. \"HSE06, relaxed\" is no single point, but has each structure converged again in HSE06. At each charge DFT relaxed starting structures about the site. Where a first round of those gave a form of the wanted sort, with an even number of electrons, a learned potential proposed more. The lowest form of that sort was taken, which needn't be the lowest in the cell. Where hops were searched, it then settled, step by step, into any lower minimum that it reaches with its charge kept, either over less than 0.2 eV or, if that minimum is no hop away, by a way no higher than its lowest hop. The film wasn't annealed about it. At +1 it's the ion Cl⁻ at the chosen O's site, or within 2.5 Å of it. At −1, r²SCAN searched for a form that traps two further electrons on metals, of which one lies within 4.2 Å of that site or of the ion. Where there is none, or the level (+1/−1) lies over the conduction edge, it's a shallow donor as far as this search shows, and any such trap is at most metastable. Its starts had the ion at or beside its site, so that form and level are for an ion that has had no time to diffuse away. Parting into a neutral vacancy and a distant ion is often lower, and is estimated apart, where both were calculated. That adds the vacancy's formation energy to that of the added ion that is its cell's lowest in r²SCAN, with no interaction or barrier. Charge 0 wasn't searched, since all three traps of one electron that we tested gave it to the band in a larger cell. A formation energy has the Fermi level at the same method's conduction edge, counts Cl from ½Cl₂ and O from ½O₂ at rest, and has Kumagai and Oba's correction for a charge's images. A level (q/q′) is the Fermi level at which those charges' lowest forms tie. Unless they say otherwise, levels are counted from the same method's conduction edge in the perfect cell, with its atoms at rest, so a positive one is in the band. The valence edge is that cell's highest filled level, and a level under it means that the holes would rather be in the band. Two charges' forms may lie at different places, and what is calculated from both then includes the energy of that move. A site that has no such form, as one that traps nothing, has no value. Two sites that lead to one form count once. The methods share their sites, so they can agree on a difference that is only the sites' scatter. At 30 sites of ten such defects in three compositions, r²SCAN's search was repeated with up to twice the starts and other random shakes. Of their 55 forms, 51 kept their energy within 0.05 eV. The other four differed by 0.3 to 0.5 eV (20 to 35% of r²SCAN's mean gap), two each way, so a search can miss a lower form. The two that fell were among the five traps beside F or Cl, so the level (+1/−1) may well be too high, there by 0.15 eV. In cells four times as large, relaxed again in r²SCAN at the lower cutoff and with no new search, 55 formation energies moved by 0.13 eV, and 39 levels by 0.12 (root mean squares; both about 9% of that gap). Those of charged added O, of two holes and of two trapped electrons moved by up to 0.5. At the same structures, 16 r²SCAN levels differed in VASP by 0.04 eV, and 47 formation energies by 0.08 (root mean squares; 3 and 6% of that gap). At 15 sites this defect's formation energy at +1 was higher there, by 0.13 eV (9%) on average, for a reason that we haven't traced. From each method's conduction edge, 27 two-electron levels of added O, and of N, F or Cl in an O's place, lay on average 0.60 eV higher in r²SCAN than in the RPA with G₀W₀'s edge, and 0.42 higher in HSE06 (20 and 14% of G₀W₀'s gap). DD-PBE0's and HISS's differed from the RPA's by 2 and 4% of it (root mean squares). No energy or level of this defect in an amorphous film was compared with a measurement, so those and their trends with composition are unchecked. In crystals, the enthalpies of making ZnCl₂, GaCl₃ and InCl₃ from their metals' oxides and Cl₂, with O₂ given off, were compared with measured ones, at 298 K and with r²SCAN's harmonic modes. HSE06's were 0.06 eV off for each Cl (a root mean square; 25% of these small enthalpies), within our bar of 0.2 eV, r²SCAN's 28%, DD-PBE0's 24% and HISS's 9%. HSE06's changes between metals were off by 12% of the measured changes, within our bar of 50%. None has dispersion, which would lower these open crystals, so errors may cancel there. HSE06's gap of amorphous InGaZnO₄ is 21% under measured ones, and DD-PBE0's and HISS's are 8 to 9% over."], "members": [{"member": "In:Ga:Zn = 3:1:0, cooled at 10 K/ps", "note": "Over 6 of 8 sites, with a standard error of about 0.24. Those that have it needn't be typical. Hops were searched at 8 sites, which lets a form settle lower.", "r²SCAN": -0.92, "HSE06": -0.77, "DD-PBE0": -1.12, "HISS": -1.43, "HSE06, relaxed": -0.79}, {"member": "In:Ga:Zn = 3:1:1, cooled at 10 K/ps", "note": "Over 7 of 8 sites, with a standard error of about 0.25. Hops were searched at 8 sites, which lets a form settle lower.", "r²SCAN": -1.83, "HSE06": -1.7, "DD-PBE0": -2.08, "HISS": -2.32, "HSE06, relaxed": -1.73}], "agreement": {"margin": 0.35, "all methods": {"on_each_member's_sign": {"agree": 2, "disagree": 0}, "on_each_pair's_order": {"agree": 1, "disagree": 0}}, "HSE06 against r²SCAN": {"on_each_member's_sign": {"agree": 2, "disagree": 0}, "on_each_pair's_order": {"agree": 1, "disagree": 0}, "mean_difference": 0.14, "mean_absolute_difference_as_percent_of_the_mean_size": 10.2, "mean_absolute_difference_in_changes_between_members_as_percent_of_their_mean_size": 2.2}, "DD-PBE0 against r²SCAN": {"on_each_member's_sign": {"agree": 2, "disagree": 0}, "on_each_pair's_order": {"agree": 1, "disagree": 0}, "mean_difference": -0.225, "mean_absolute_difference_as_percent_of_the_mean_size": 16.4, "mean_absolute_difference_in_changes_between_members_as_percent_of_their_mean_size": 5.5}, "HISS against r²SCAN": {"on_each_member's_sign": {"agree": 2, "disagree": 0}, "on_each_pair's_order": {"agree": 1, "disagree": 0}, "mean_difference": -0.5, "mean_absolute_difference_as_percent_of_the_mean_size": 36.4, "mean_absolute_difference_in_changes_between_members_as_percent_of_their_mean_size": 2.2}, "HSE06, relaxed against r²SCAN": {"on_each_member's_sign": {"agree": 2, "disagree": 0}, "on_each_pair's_order": {"agree": 1, "disagree": 0}, "mean_difference": 0.115, "mean_absolute_difference_as_percent_of_the_mean_size": 8.4, "mean_absolute_difference_in_changes_between_members_as_percent_of_their_mean_size": 3.3}}}]}